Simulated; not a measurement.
{"formula": "Ag2GaBS4", "space_group": "I-4", "property": "Seebeck coefficient against doping and temperature", "of": {"carriers": "electrons"}, "method": {"name": "Boltzmann equation at a constant relaxation time, on r²SCAN's bands with spin–orbit coupling", "program": "The DFT code and BoltzTraP2 26.3.1"}, "notes": ["BoltzTraP2 interpolated the bands from 220 k-points that symmetry leaves distinct, and misses further points near the edges by about 1 meV.", "Each mass is that of one parabolic band with as many electrons and the same conductivity or Seebeck coefficient.", "The values without an axis are for grains of all orientations side by side.", "While one sign of carrier conducts, the coefficient depends on how the relaxation time changes with energy, and not on its length. The second set of values has scattering in proportion to the density of states, which in doped crystals missed measurements by more, nearly always falling short, and sometimes had the wrong sign.", "Doping only moves the Fermi level in the static crystal's bands, which is crude at 10²¹ per cm³. Phonon drag and polarons are left out, and whether the crystal can be so doped or so heated isn't calculated.", "The remaining notes are on the crystal's structure and ground state.", "r²SCAN puts Cu's and Ag's filled d levels too high, so such a compound's gap is typically 0.6 to 1.1 eV too narrow, and can close."], "caution": "Some of these results are doubtful; see the notes after them.", "values": {"net_doping_per_cm3": [1e+18, 1e+19, 1e+20, 1e+21], "seebeck_coefficient_microvolt_per_K": {"300 K": [-301, -126, -34, null], "600 K": [-392, -203, -69, null], "900 K": [-451, -258, -109, null]}, "seebeck_coefficient_with_scattering_by_density_of_states_microvolt_per_K": {"300 K": [-250, -87, -12, null], "600 K": [-337, -152, -25, null], "900 K": [-388, -197, -41, null]}, "seebeck_coefficient_by_axis_microvolt_per_K": {"a": {"300 K": [-301, -127, -34, null], "600 K": [-392, -204, -69, null], "900 K": [-451, -258, -109, null]}, "c": {"300 K": [-300, -126, -33, null], "600 K": [-391, -203, -68, null], "900 K": [-450, -258, -110, null]}}, "conductivity_over_relaxation_time_1e18_per_ohm_m_s": {"300 K": [0.12, 1.2, 9.3, null], "600 K": [0.11, 1.1, 9.0, null], "900 K": [0.1, 1.0, 8.4, null]}, "conductivity_over_relaxation_time_by_axis_1e18_per_ohm_m_s": {"a": {"300 K": [0.12, 1.2, 9.2, null], "600 K": [0.11, 1.1, 8.9, null], "900 K": [0.1, 1.0, 8.4, null]}, "c": {"300 K": [0.12, 1.2, 9.4, null], "600 K": [0.12, 1.1, 9.1, null], "900 K": [0.11, 1.0, 8.5, null]}}, "fermi_level_above_the_conduction_band_bottom_eV": {"300 K": [-0.02, 0.06, 0.3, null], "600 K": [-0.1, 0.03, 0.29, null], "900 K": [-0.21, -0.02, 0.27, null]}, "conductivity_mass_in_electron_masses": {"300 K": [0.23, 0.24, 0.3, null], "600 K": [0.25, 0.26, 0.31, null], "900 K": [0.27, 0.28, 0.34, null]}, "seebeck_mass_in_electron_masses": {"300 K": [0.22, 0.22, 0.24, null], "600 K": [0.23, 0.23, 0.25, null], "900 K": [0.24, 0.24, 0.29, null]}, "highest_power_factor_over_relaxation_time_1e10_W_per_m_K2_s": {"300 K": 1.9, "600 K": 6.1, "900 K": 17}, "doping_at_that_power_factor_per_cm3": {"300 K": 9e+18, "600 K": 3e+20, "900 K": 4e+20}, "seebeck_coefficient_at_that_power_factor_microvolt_per_K": {"300 K": -131, "600 K": -56, "900 K": -89}, "with_a_coefficient_of_at_least_100_microvolt_per_K": {"highest_power_factor_over_relaxation_time_1e10_W_per_m_K2_s": {"600 K": 5.1, "900 K": 10}, "doping_at_that_power_factor_per_cm3": {"600 K": 3e+19, "900 K": 1e+20}, "seebeck_coefficient_at_that_power_factor_microvolt_per_K": {"600 K": -136, "900 K": -100}}, "gap_of_these_bands_eV": 2.09}, "structure": {"cell": {"a": 5.611, "c": 9.543}, "sites": [["Ag", "2a", 0, 0, 0], ["Ag", "2c", 0, 0.5, 0.25], ["Ga", "2b", 0, 0, 0.5], ["B", "2d", 0, 0.5, 0.75], ["S", "8g", 0.1853, 0.2802, 0.637]], "relaxed_in": "r²SCAN", "starting_structure": "a calculated one from the Alexandria database"}, "ground_state": {"method": "r²SCAN", "program": "dft", "energy_above_hull_meV_per_atom": 20, "magnetic_order": "none"}, "notes_on_the_results": {"notes": ["The bands have a gap of 2.09 eV, against a gap of 2.11 eV without spin–orbit coupling.", "Within 0.3 eV of their bottom, the conduction bands have minima at Γ (one valley).", "A null Seebeck coefficient at one doping is where the Fermi level would lie over 0.5 eV beyond the gap, which wasn't calculated.", "The highest power factor is sought among the dopings of 10¹⁷ to 10²¹ per cm³ that give the coefficient the carriers' own sign, and leave the Fermi level within 0.5 eV of the gap. At 600 and 900 K it is still rising at one of those limits. At 600 and 900 K its coefficient is under 100 μV/K in size, so the carriers' own conduction of heat would leave a poor thermoelectric."], "on_the_method": {"known_error": "In our only tests with gaps over 1 eV in r²SCAN, on three oxides and TiCoSb, whose gaps reach 2.2 eV, it fell short of all 14 measured coefficients, typically by a third."}}, "run_times": {"this_property": ["r²SCAN+SOC single point with band energies, 3 runs (8 atoms, 4×4×4 k-mesh): from 11 s (bands at 50 k-points) to 21 s (bands at 171 k-points) on 16 vCPUs (AMD EPYC), summing to 51 s.", "BoltzTraP2, band interpolation and Boltzmann transport (8 atoms, 12 bands, 220 irreducible k-points): 5 s on 4 vCPUs (AMD EPYC).", "BoltzTraP2, band interpolation and search for valleys (8 atoms, 12 bands, 220 irreducible k-points): 2 s on 4 vCPUs (AMD EPYC).", "Together these used 14 vCPU-minutes."]}}